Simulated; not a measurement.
{"material": "amorphous SiO₂/largely crystalline HfO₂ with an oxide layer of Te", "family": "dipole layers between amorphous silica and largely crystalline hafnia", "design": {"dopant": "Te", "codopant": null, "share": 50}, "added_cations_1e14_per_cm2": {"Te": 7.26}, "method": "Learned potentials made this structure. NEP89 quenched the two films, and PET-MAD relaxed them, and then, with every mass set to 25 u, melted the middle of the stack at 5000 K, held it at 3200 K for 4.5 ps, cooled it to 1400 K in 9 ps and then to 100 K, and relaxed it. r²SCAN at 500 eV (PAW, Γ point, dipole correction) then relaxed it for up to 12 steps, towards 0.12 eV/Å. Atoms tagged 0 stayed where the potentials put them, and those tagged 2 moved as one body. The undoped stacks' and crystalline oxides' values were calculated beforehand in the DFT code, with the same PAW files. A threshold shift is the vacuum step of a blank, which is the same stack with a layer of HfO₂, less this stack's.", "check_against_measurements": "This method missed its check: for six elements, differences between mean shifts were 0.32 V off, where 0.25 was allowed and predicting no change gives 0.44. That supports a large change's direction, and not its size. The other quantities are unchecked. No measured shift was compared for Te.", "limits": "There is no silicon channel, gate metal or fixed charge, and the layer was put at the interface by hand. The potentials have no explicit long-range electrostatics. PET-MAD's energies favour large dipoles more than r²SCAN's do, so it probably exaggerates differences between layers. The slab's free faces can set its gap. The melt's height is fixed by an assumed volume for each oxide, which the added thickness mostly repeats.", "note": "This is one small glass. Its step scatters from glass to glass by 0.6 to 1.2 V, depending on the layer, so only the mean of many is a prediction. A state's shares are as the DFT code divides it among the atoms, and another division would give other shares.", "zero_of_the_shifts": "The blank only adds HfO₂ to HfO₂, which should shift nothing, yet its vacuum step lies 0.26 ± 0.05 V from that of the stack with no layer, for an unknown cause. So the zero of these shifts is unsure by about that much, and those from the blank were mostly more negative than the measured ones.", "threshold_shift_of_all_cells_V": {"mean": -0.907, "standard_error": 0.072, "cells": 128, "mean_from_the_stack_with_no_layer": -0.642}, "r2SCAN": {"vacuum_step_hafnia_less_silica_eV": -0.775, "slab_gap_eV": 3.471, "highest_filled_state_shares": {"O": 0.92, "Si": 0.0, "Hf": 0.05, "Te": 0.03}, "lowest_empty_state_shares": {"O": 0.46, "Si": 0.03, "Hf": 0.03, "Te": 0.48}, "threshold_shift_V": -0.842, "largest_force_left_eV_per_angstrom": 0.066, "dopants": {"Te": {"effective_coordination_number": 3.37, "oxygen_bond_angstrom": 1.928, "share_of_its_oxygens_on_Si": 0.38, "share_of_its_oxygens_on_Hf": 0.38}}, "Si_O_Si_bridges": 42, "oxygens_on_one_Si": 12, "O_O_bonds": 0}, "structure_from_the_learned_potentials": {"cell_angstrom": [10.5, 10.5, 30.0], "elements": "O O O O Si O Si O O O O O Si O O Si Si Si O Si Si O O O Si O Si O O Si O O O Si O O O O O Si Si O O Si O O O O O Si Si O O O O O O Si Si O Si O O O Si Si O O Si O O Si O O Hf Hf O O O O O O O O O Hf Hf O Hf O Hf Hf Hf Hf O O Hf O Hf O O O O O O O O Hf Hf O Hf Hf Hf O O O Hf O O O O O O Hf O Hf O O O O O O Hf Hf O O O Hf O O O O Hf Hf O Te O O Te O O O O O Te Te Te Te O O O O O Te O O O Te", "tags": "101100001101111010111001000011101101111100010001011101000000111001010010112112121122211212111222212212111212222211222221211211111212212111122212111111111111111111111111", "positions_angstrom": [[0.777, 9.295, 10.145], [8.443, 6.073, 7.824], [10.085, 10.042, 14.66], [5.231, 9.597, 11.784], [9.724, 2.888, 8.305], [2.887, 0.908, 8.01], [4.263, 3.494, 6.978], [10.034, 6.24, 5.814], [9.608, 0.274, 11.566], [8.92, 4.027, 16.155], [4.219, 4.968, 6.311], [9.668, 6.546, 10.388], [3.477, 1.831, 9.266], [3.771, 7.549, 10.586], [6.854, 8.507, 18.652], [7.697, 0.242, 5.835], [10.064, 3.71, 12.698], [8.454, 5.959, 6.191], [7.105, 1.139, 11.233], [2.304, 3.878, 11.08], [4.817, 4.006, 13.041], [3.634, 6.554, 8.172], [2.22, 6.694, 6.008], [8.941, 2.895, 11.858], [1.938, 1.7, 6.923], [7.77, 4.581, 5.6], [6.352, 8.117, 6.094], [4.83, 7.526, 5.95], [6.104, 4.522, 12.185], [5.861, 0.2, 10.729], [7.61, 5.106, 10.123], [3.028, 2.708, 6.222], [8.906, 8.855, 9.042], [8.955, 5.563, 9.293], [8.655, 2.882, 7.118], [9.14, 1.882, 9.483], [3.487, 4.068, 12.159], [0.894, 3.837, 11.82], [2.42, 2.407, 10.364], [8.699, 1.539, 11.02], [7.491, 9.409, 8.478], [9.236, 10.458, 5.391], [0.541, 7.594, 7.909], [0.302, 9.664, 11.674], [6.641, 9.567, 5.362], [3.904, 3.24, 8.57], [10.012, 4.357, 8.94], [6.528, 9.718, 9.682], [6.643, 8.289, 7.677], [3.65, 6.168, 9.712], [6.254, 5.498, 10.899], [1.508, 10.137, 12.687], [7.672, 0.173, 7.469], [10.383, 8.224, 12.349], [0.144, 10.117, 7.676], [0.609, 8.67, 5.508], [5.844, 3.1, 6.806], [0.024, 8.908, 8.757], [0.727, 7.261, 6.308], [7.322, 1.73, 5.283], [5.736, 7.812, 17.676], [10.296, 2.932, 14.076], [2.409, 5.204, 10.128], [1.306, 0.767, 5.751], [0.179, 10.134, 6.046], [4.844, 7.989, 11.738], [0.671, 2.4, 7.724], [5.012, 5.312, 9.918], [3.73, 6.478, 6.575], [7.495, 7.1, 5.549], [4.676, 1.075, 10.057], [7.357, 3.101, 6.189], [4.883, 5.524, 21.036], [10.098, 3.507, 19.035], [7.402, 7.17, 24.289], [1.099, 3.585, 20.537], [5.396, 0.868, 18.72], [8.55, 1.92, 24.717], [0.287, 5.755, 17.737], [8.876, 3.671, 22.904], [7.812, 8.491, 20.938], [0.126, 8.954, 20.973], [3.3, 5.416, 24.715], [0.902, 3.667, 22.711], [0.863, 8.919, 24.67], [1.075, 0.343, 20.544], [8.846, 9.04, 19.321], [8.551, 8.918, 24.717], [6.083, 3.882, 20.634], [6.151, 3.672, 22.704], [0.869, 7.009, 20.585], [2.612, 8.839, 17.837], [8.959, 1.805, 19.184], [7.402, 3.67, 24.291], [3.306, 8.923, 24.714], [6.11, 8.921, 24.658], [4.742, 8.922, 23.184], [2.358, 10.157, 19.16], [9.994, 8.92, 23.195], [3.305, 1.92, 24.713], [8.925, 7.406, 14.482], [3.621, 3.67, 22.896], [7.426, 3.176, 19.332], [5.001, 2.435, 13.396], [2.22, 5.338, 20.73], [3.626, 7.17, 22.904], [3.586, 0.194, 14.271], [4.741, 1.922, 23.184], [7.405, 0.168, 24.29], [0.861, 1.921, 24.672], [9.993, 1.921, 23.196], [2.155, 3.668, 24.294], [5.894, 0.178, 20.465], [7.923, 1.688, 17.348], [8.874, 7.173, 22.899], [6.105, 5.421, 24.661], [2.155, 7.17, 24.295], [6.152, 7.168, 22.702], [0.904, 7.173, 22.71], [2.308, 7.346, 19.155], [3.625, 0.173, 22.897], [4.231, 7.582, 13.163], [7.958, 5.943, 17.635], [2.16, 0.169, 24.296], [10.189, 0.191, 18.977], [6.302, 7.31, 20.581], [2.181, 1.978, 20.709], [10.113, 1.905, 21.027], [5.302, 1.988, 21.134], [0.858, 5.424, 24.662], [6.203, 7.2, 16.254], [8.548, 5.423, 24.714], [4.739, 5.419, 23.186], [5.996, 2.473, 17.757], [6.109, 1.923, 24.657], [2.167, 3.911, 18.636], [10.206, 5.315, 21.012], [3.592, 5.429, 19.225], [4.995, 8.91, 21.009], [8.878, 0.17, 22.904], [0.904, 0.169, 22.715], [6.153, 0.169, 22.704], [9.045, 5.286, 19.133], [9.989, 5.423, 23.19], [7.502, 1.999, 14.568], [1.624, 0.133, 14.612], [4.493, 8.813, 17.382], [4.868, 3.814, 19.013], [5.361, 0.971, 14.548], [2.012, 5.977, 14.407], [9.236, 8.789, 17.161], [1.919, 9.282, 15.933], [9.719, 7.2, 19.403], [4.924, 1.762, 16.149], [9.003, 6.939, 12.301], [3.669, 6.602, 14.794], [7.356, 5.412, 15.948], [1.5, 4.622, 16.948], [5.163, 6.738, 18.787], [3.076, 5.72, 17.097], [6.143, 4.182, 16.616], [9.58, 5.271, 12.996], [4.688, 4.98, 14.335], [9.048, 2.229, 15.577], [6.194, 7.071, 11.42], [7.43, 5.543, 20.413], [7.821, 0.366, 19.999], [8.647, 9.042, 15.419]]}, "structure_after_r2SCAN": {"cell_angstrom": [10.5, 10.5, 30.0], "elements": "O O O O Si O Si O O O O O Si O O Si Si Si O Si Si O O O Si O Si O O Si O O O Si O O O O O Si Si O O Si O O O O O Si Si O O O O O O Si Si O Si O O O Si Si O O Si O O Si O O Hf Hf O O O O O O O O O Hf Hf O Hf O Hf Hf Hf Hf O O Hf O Hf O O O O O O O O Hf Hf O Hf Hf Hf O O O Hf O O O O O O Hf O Hf O O O O O O Hf Hf O O O Hf O O O O Hf Hf O Te O O Te O O O O O Te Te Te Te O O O O O Te O O O Te", "tags": "101100001101111010111001000011101101111100010001011101000000111001010010112112121122211212111222212212111212222211222221211211111212212111122212111111111111111111111111", "positions_angstrom": [[0.807, 9.338, 10.104], [8.443, 6.073, 7.824], [10.192, 10.114, 14.442], [5.215, 9.621, 11.788], [9.724, 2.888, 8.305], [2.887, 0.908, 8.01], [4.263, 3.494, 6.978], [10.034, 6.24, 5.814], [9.628, 0.284, 11.54], [9.01, 4.076, 15.894], [4.219, 4.968, 6.311], [9.762, 6.586, 10.333], [3.486, 1.827, 9.264], [3.786, 7.609, 10.528], [7.084, 8.623, 18.379], [7.697, 0.242, 5.835], [10.078, 3.757, 12.593], [8.454, 5.959, 6.191], [7.119, 1.128, 11.219], [2.326, 3.904, 11.047], [4.82, 4.068, 13.025], [3.634, 6.554, 8.172], [2.22, 6.694, 6.008], [8.933, 2.928, 11.796], [1.938, 1.7, 6.923], [7.77, 4.581, 5.6], [6.352, 8.117, 6.094], [4.83, 7.526, 5.95], [6.104, 4.592, 12.18], [5.866, 0.198, 10.725], [7.655, 5.211, 10.168], [3.028, 2.708, 6.222], [8.906, 8.856, 9.043], [8.994, 5.594, 9.292], [8.655, 2.882, 7.118], [9.142, 1.87, 9.462], [3.463, 4.102, 12.174], [0.87, 3.915, 11.672], [2.453, 2.413, 10.373], [8.708, 1.543, 11.004], [7.491, 9.409, 8.478], [9.236, 10.458, 5.391], [0.541, 7.594, 7.909], [0.356, 9.705, 11.638], [6.641, 9.567, 5.362], [3.904, 3.24, 8.57], [10.012, 4.357, 8.94], [6.528, 9.708, 9.682], [6.643, 8.289, 7.677], [3.681, 6.203, 9.71], [6.276, 5.577, 10.914], [1.595, 10.212, 12.584], [7.672, 0.173, 7.469], [10.497, 8.239, 12.283], [0.144, 10.117, 7.676], [0.609, 8.67, 5.508], [5.844, 3.1, 6.806], [0.024, 8.908, 8.757], [0.727, 7.261, 6.308], [7.322, 1.73, 5.283], [5.938, 7.935, 17.434], [10.411, 2.96, 13.929], [2.456, 5.22, 10.098], [1.306, 0.767, 5.751], [0.179, 10.134, 6.046], [4.802, 8.019, 11.74], [0.671, 2.4, 7.724], [5.058, 5.368, 9.907], [3.73, 6.478, 6.575], [7.495, 7.1, 5.549], [4.698, 1.078, 10.032], [7.357, 3.101, 6.189], [5.142, 5.707, 20.81], [10.265, 3.71, 18.807], [7.671, 7.355, 24.063], [1.321, 3.793, 20.292], [5.575, 0.95, 18.521], [8.818, 2.105, 24.491], [0.494, 5.878, 17.284], [9.145, 3.856, 22.678], [8.1, 8.56, 20.657], [0.367, 9.134, 20.758], [3.568, 5.601, 24.488], [1.171, 3.852, 22.485], [1.132, 9.104, 24.444], [1.298, 0.526, 20.319], [9.075, 9.205, 19.062], [8.82, 9.103, 24.491], [6.312, 4.047, 20.413], [6.419, 3.857, 22.478], [1.142, 7.206, 20.37], [2.827, 9.014, 17.633], [9.181, 1.971, 19.005], [7.671, 3.855, 24.064], [3.574, 9.108, 24.487], [6.378, 9.106, 24.432], [5.01, 9.107, 22.958], [2.601, 10.292, 18.989], [10.262, 9.105, 22.969], [3.573, 2.105, 24.487], [9.074, 7.467, 14.36], [3.89, 3.855, 22.67], [7.566, 3.188, 19.153], [5.088, 2.51, 13.344], [2.477, 5.533, 20.557], [3.894, 7.356, 22.678], [3.663, 0.304, 14.15], [5.01, 2.107, 22.957], [7.674, 0.354, 24.064], [1.129, 2.106, 24.446], [10.262, 2.106, 22.97], [2.424, 3.854, 24.068], [6.132, 0.347, 20.269], [8.091, 1.791, 17.162], [9.143, 7.358, 22.673], [6.374, 5.606, 24.435], [2.424, 7.355, 24.068], [6.42, 7.354, 22.476], [1.173, 7.358, 22.484], [2.541, 7.468, 18.87], [3.894, 0.358, 22.671], [4.084, 7.54, 13.089], [8.171, 6.065, 17.323], [2.428, 0.355, 24.069], [10.423, 0.372, 18.735], [6.541, 7.444, 20.331], [2.382, 2.174, 20.441], [10.331, 2.09, 20.798], [5.524, 2.159, 20.917], [1.126, 5.609, 24.436], [6.339, 7.279, 16.005], [8.816, 5.608, 24.487], [5.007, 5.605, 22.96], [6.149, 2.573, 17.594], [6.378, 2.108, 24.431], [2.322, 4.181, 18.429], [10.457, 5.539, 20.753], [3.807, 5.568, 19.014], [5.262, 9.07, 20.782], [9.146, 0.355, 22.678], [1.172, 0.354, 22.488], [6.421, 0.354, 22.478], [9.343, 5.539, 18.811], [10.258, 5.608, 22.963], [7.674, 1.863, 14.44], [1.713, 0.25, 14.477], [4.695, 8.943, 17.13], [5.062, 3.939, 18.823], [5.448, 1.012, 14.43], [2.053, 5.936, 14.682], [9.418, 8.96, 16.924], [2.028, 9.388, 15.762], [10.077, 7.404, 19.075], [5.048, 1.821, 16.015], [9.081, 7.003, 12.232], [3.759, 6.658, 14.863], [7.506, 5.463, 15.696], [1.733, 4.731, 16.592], [5.373, 6.877, 18.553], [3.396, 5.737, 16.858], [6.308, 4.268, 16.42], [9.59, 5.313, 12.902], [4.67, 5.039, 14.321], [9.182, 2.249, 15.452], [6.177, 7.13, 11.46], [7.678, 5.683, 20.057], [8.061, 0.48, 19.776], [8.767, 9.14, 15.215]]}, "run_times": ["melt and quench of 2 cells with the learned potential PET-MAD, 64 runs (168 atoms): 2,813 to 6,024 s each on 4 vCPUs (AMD EPYC, Intel Xeon).", "r²SCAN relaxation, 128 runs (168 atoms): 122 to 810 s each on 16 vCPUs (AMD EPYC, Intel Xeon).", "HSE06 single point, 4 runs (168 atoms): 427 to 714 s each on 16 vCPUs (AMD EPYC, Intel Xeon)."]}